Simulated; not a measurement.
{"material": "amorphous Ni₅₆Ta₂₈P₁₆", "nominal_atomic_percent": {"Ni": 56.0, "P": 16.0, "Ta": 28.0}, "how_its_cells_were_made": "The learned potential PET-MAD-S 1.6 cooled 6 melts of about 100 atoms (starting temperature 2100 to 2600 K) at 23 to 29 K/ps, with its pressure corrected to DFT's, to 45% of their starting temperature, and then to 300 K in a few ps. VASP, in r²SCAN at one k-point, without spin, then relaxed each glass's atoms and volume at 0 K. So fast a quench leaves more disorder than a real glass has, and the composition may really crystallise or unmix.", "cell": "Number 1 of 6. One cell's values scatter about the glass's.", "atoms_in_the_cell": {"Ni": 56, "P": 16, "Ta": 28}, "structure": {"method": "A learned potential's quench, relaxed in r²SCAN by VASP.", "cubic_cell_side_angstrom": 10.839, "positions_angstrom": {"Ni": [[4.01, 7.5, 7.24], [8.58, 9.13, 6.71], [5.84, 3.5, 1.83], [1.39, 1.31, 10.0], [0.85, 4.74, 4.51], [6.59, 4.82, 0.07], [0.03, 8.28, 6.96], [7.79, 10.25, 4.47], [5.3, 10.52, 0.88], [8.29, 3.36, 1.29], [9.45, 2.09, 7.24], [6.42, 10.4, 9.44], [9.43, 7.68, 0.57], [0.12, 1.87, 1.33], [5.4, 0.21, 4.89], [4.88, 10.24, 7.41], [4.7, 1.72, 6.74], [2.8, 2.92, 8.69], [9.69, 3.12, 3.29], [8.46, 1.76, 4.88], [0.05, 8.4, 9.4], [2.98, 3.21, 6.01], [8.39, 5.65, 1.83], [7.6, 5.69, 6.15], [4.25, 8.94, 9.23], [1.12, 8.11, 0.83], [0.14, 6.13, 8.4], [8.17, 8.17, 3.03], [4.58, 3.32, 10.54], [2.17, 9.05, 7.51], [7.42, 7.15, 10.32], [4.08, 7.76, 3.5], [8.6, 9.06, 9.28], [2.05, 9.82, 9.76], [2.94, 0.84, 4.97], [10.1, 8.84, 4.55], [1.06, 10.13, 5.55], [1.86, 5.62, 0.8], [3.91, 10.51, 2.99], [4.17, 5.35, 1.15], [9.29, 4.58, 7.68], [2.64, 0.08, 0.94], [7.47, 3.3, 6.5], [4.9, 5.29, 3.36], [7.09, 5.44, 8.54], [3.36, 5.12, 7.71], [1.72, 0.96, 2.99], [8.75, 1.03, 1.15], [5.32, 4.28, 5.6], [10.63, 4.34, 1.33], [8.84, 7.04, 8.05], [0.78, 4.1, 9.84], [2.64, 4.45, 2.9], [5.98, 9.26, 2.97], [1.33, 7.44, 4.88], [2.22, 6.74, 2.76]], "P": [[10.09, 8.91, 2.26], [1.03, 3.03, 3.04], [4.51, 1.63, 1.42], [0.66, 2.12, 8.11], [7.78, 3.22, 8.65], [3.0, 4.73, 9.94], [9.61, 3.72, 5.51], [0.19, 6.37, 10.61], [5.42, 5.88, 7.11], [6.24, 2.19, 5.17], [8.49, 0.25, 9.81], [5.81, 8.58, 10.66], [8.26, 6.3, 4.01], [1.78, 6.78, 7.0], [6.35, 9.36, 5.85], [9.62, 0.01, 5.77]], "Ta": [[10.52, 10.6, 8.13], [7.75, 9.65, 1.06], [8.99, 5.15, 10.22], [4.14, 2.63, 3.71], [6.01, 7.12, 4.87], [9.92, 0.37, 3.21], [3.65, 8.36, 1.11], [6.17, 6.84, 1.82], [0.97, 4.26, 7.02], [6.76, 1.15, 2.77], [2.39, 2.87, 0.87], [9.72, 2.35, 9.95], [9.97, 6.36, 5.82], [7.22, 4.07, 3.74], [3.22, 5.77, 5.12], [4.16, 0.79, 9.64], [10.59, 6.52, 2.79], [6.55, 8.08, 8.01], [4.95, 6.31, 9.75], [5.33, 3.49, 8.24], [7.2, 0.57, 7.17], [3.59, 9.27, 5.36], [6.74, 2.0, 10.63], [10.79, 10.37, 0.28], [2.34, 7.29, 9.42], [1.6, 9.3, 3.11], [2.51, 0.61, 7.38], [0.58, 1.92, 5.29]]}}, "density": {"method": "The volume that VASP's r²SCAN gave after the learned potential's quench.", "known_error": "Against 31 measured amorphous metals it was 3% high on average, and its root-mean-square error in a change was 9%.", "g_per_cm3": 11.5}, "resistivity": {"method": "Calculated by the Kubo–Greenwood formula, in r²SCAN without spin, by our plane-wave PAW DFT code, at 500 eV on a shifted 3×3×3 mesh. The formula's delta function is broadened to a half-width of 0.1 eV at 1/e of its height. The conductivity is averaged over the axes. The structure is VASP's relaxed one, with no thermal motion, so the temperature enters only by the Fermi function. Spin–orbit coupling, localisation beyond the cell, and a real sample's impurities, voids and surfaces are left out.", "known_error": "It narrowly missed our bar on 93 measured amorphous metals with under 40% of Mn, Fe and Co. It was about 10% low on average, and the root-mean-square error of the logarithm was 26% (32% among films), against 53% for one constant. By a split made afterwards, the 71 that are based on transition metals give 21% against 28%, with 83% of clearly different pairs in the right order, where our bar is 85%. All ten that measure over 300 µΩ cm came out at 0.4 to 0.7 of that. Only one of the 93 held nitrogen, and none was a boride or phosphide of an early transition metal.", "cautions": ["Some of these results are doubtful; see the notes after them."], "at_300_k_microohm_cm": 205.0, "at_other_broadenings_microohm_cm": {"0.05 eV": 203.0, "0.2 eV": 195.0, "0.4 eV": 181.0}, "notes_on_the_results": {"cautions": ["In this cell, the program found no broadening at which the conductivity is level at 300 K.", "The ten checked alloys that were calculated at over 200 µΩ cm came out at 0.5 to 1.4 of their measured values, and mostly too low."]}}, "density_of_states": {"method": "Our sums over the same levels, in r²SCAN without spin, by our plane-wave PAW DFT code, each broadened by exp(−x²/s²) with s = 0.15 eV, and counting both spins.", "known_error": "It wasn't checked against measurements. A measured Sommerfeld coefficient is larger than the bare one, by the electrons' coupling to vibrations and spins.", "at_the_fermi_level_per_ev_and_atom": 0.62}, "run_times": ["r²SCAN ground state and Kubo–Greenwood sums in our DFT code (100 atoms): 228 s on 16 vCPUs (AMD EPYC)."]}